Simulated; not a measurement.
{"material": "amorphous Ta₈₈Hf₁₂ oxide", "family": "amorphous high-κ oxides", "design": {"base": "Ta", "second": "Hf", "second_percent": 12, "third": null, "third_percent": 0, "fourth": null, "fourth_percent": 0, "nitrogen": 0}, "nominal_atomic_percent": {"Hf": 3.49, "O": 70.93, "Ta": 25.58}, "method": "One cell of this glass, which learned potentials quenched from the melt and DFT then relaxed. One cell's values scatter about the glass's. Springs kept the hot anions from pairing. So fast a quench leaves more disorder than a real glass has, and the composition may really crystallise or unmix. VASP then calculated the cells in r²SCAN+rVV10 at one k-point, without spin. A cell counts as relaxed if no force is over 0.15 eV/Å. A learned potential proposes how the ions follow a strain or a field, and directions in which it slides are pinned. That can leave one cell's modulus a fifth too high. The moduli are Voigt's averages, an upper bound. Neighbours are counted within 1.32 times the cation's usual distance to its three nearest anions, and their means are over the cations. The mean bond length averages each kind of bond's median. The formation energy is from the elements' crystals and molecules, whose runs had their own cutoff and k-meshes, with no correction. The electrons' responses are plain r²SCAN's. The spectrum is of independent electrons on a finer mesh, with the empty bands raised by HSE06's shift. Tauc's line is fitted where α is 30,000 to 200,000 per cm, and no gap is given where it ends well below the cells' lowest transitions. The index is at 633 nm, from ε∞ in a finite field, with that spectrum's dispersion.", "check_against_measurements": {"summary": "Against measurements on dense films and bulk glasses of oxides and oxynitrides, this method's mean error, and its root-mean-square error in a change, were: density 1% low and 5% (45 cases); Young's modulus 18% low and 21% (29 cases); index 1% high and 3% (34 cases); dielectric constant κ 3% low and 37% (76 cases); Tauc gap 13% low and 23% (31 cases, and 1 with no value). Over amorphous materials of all sorts, they were 1% high and 2% for 50 bond lengths, and 1% high and 13% for 53 coordination numbers. No formation energy or thermal conductivity was compared.", "properties": {"density": {"bar": "met", "least_change_taken_as_resolved": "12%"}, "Young's modulus": {"bar": "missed, with an error in a change of 21% (23% among films), against a bar of 11% and 64% for predicting no change", "least_change_taken_as_resolved": "26%"}, "refractive index": {"bar": "missed, with an error in a change of 4.1% among films, against a bar of 3.5% and 19% for predicting no change", "least_change_taken_as_resolved": "7%"}, "dielectric constant κ": {"bar": "missed, with an error in a change of 37% (45% among films), against a bar of 15% and 90% for predicting no change", "least_change_taken_as_resolved": "57%"}, "Tauc gap": {"bar": "missed, with an error in a change of 23%, against a bar of 9% and 39% for predicting no change", "least_change_taken_as_resolved": "26%"}, "mean bond length": {"bar": "missed, with an error in a change of 2.7% among films, against a bar of 2% and 22% for predicting no change", "least_change_taken_as_resolved": "4%"}, "mean coordination number": {"bar": "missed, with an error in a change of 13% (15% among films), against a bar of 10% and 69% for predicting no change", "least_change_taken_as_resolved": "17%"}}}, "atoms_in_the_cell": {"Hf": 3, "O": 71, "Ta": 26}, "density_g_per_cm3": 7.842, "mean_coordination": 5.621, "mean_bond_length_angstrom": 1.98, "formation_energy_ev_per_atom": -3.069, "static_dielectric_constant": 19.875, "refractive_index": 2.124, "tauc_gap_ev": 4.588, "electronic_dielectric_constant": 4.326, "hse06_gap_between_levels_at_gamma_ev": 4.5, "failures": ["It gave no elastic constants. They came out unstable, which this method's noise can cause."], "structure_from_the_learned_potential": {"cubic_cell_side_angstrom": 11.178, "positions_angstrom": {"Hf": [[9.593, 6.44, 2.329], [5.821, 2.053, 6.909], [1.431, 10.266, 3.245]], "O": [[0.73, 4.892, 4.479], [10.859, 9.366, 7.885], [8.76, 0.687, 3.697], [1.951, 8.464, 7.925], [6.485, 2.129, 0.727], [3.94, 3.266, 4.573], [0.241, 10.705, 5.029], [8.676, 3.03, 0.074], [3.134, 5.019, 6.376], [3.639, 7.342, 6.288], [6.192, 4.611, 10.973], [6.43, 0.008, 7.523], [0.849, 4.849, 7.33], [2.169, 10.718, 6.703], [3.877, 4.821, 9.644], [7.749, 2.285, 6.428], [8.762, 6.568, 4.144], [4.613, 9.569, 5.068], [1.766, 0.213, 9.45], [1.707, 2.357, 6.022], [4.648, 7.293, 11.064], [10.885, 4.892, 1.739], [9.658, 3.686, 7.988], [2.814, 6.377, 3.803], [0.832, 7.208, 6.107], [7.777, 8.783, 6.67], [10.744, 2.325, 2.248], [5.504, 4.011, 6.638], [7.99, 9.182, 3.699], [1.388, 3.18, 0.117], [9.546, 7.786, 0.929], [4.044, 1.649, 10.606], [2.752, 8.871, 2.516], [8.676, 0.998, 8.752], [10.072, 7.237, 9.516], [10.076, 8.646, 5.445], [11.177, 1.24, 7.645], [8.267, 3.497, 2.972], [2.064, 8.918, 4.788], [4.224, 1.444, 2.081], [10.205, 2.598, 5.345], [6.403, 2.552, 8.95], [3.723, 3.958, 0.953], [9.108, 11.159, 6.283], [7.198, 8.708, 0.715], [5.253, 6.59, 4.634], [1.939, 8.689, 10.669], [10.587, 9.989, 2.836], [1.135, 6.484, 9.028], [10.784, 9.683, 10.521], [4.218, 10.004, 0.46], [2.274, 2.792, 8.767], [3.877, 1.21, 7.183], [6.545, 0.159, 10.483], [7.09, 6.192, 6.371], [2.721, 0.402, 4.055], [1.49, 11.087, 1.358], [8.084, 5.558, 1.344], [0.225, 7.117, 2.979], [2.355, 6.561, 1.217], [7.258, 6.764, 9.911], [8.265, 9.449, 9.371], [6.181, 10.935, 2.137], [2.22, 3.791, 2.987], [5.752, 4.087, 2.593], [5.163, 6.509, 8.179], [10.585, 4.603, 10.236], [9.651, 6.319, 7.138], [5.097, 8.173, 2.678], [10.664, 1.457, 10.902], [5.378, 1.07, 5.167]], "Ta": [[5.205, 5.822, 6.386], [5.405, 6.002, 9.984], [1.389, 5.716, 2.714], [4.082, 3.187, 2.66], [7.492, 1.756, 10.137], [7.149, 3.945, 1.324], [3.857, 7.889, 4.313], [8.018, 10.364, 7.673], [8.485, 7.998, 10.533], [10.617, 5.304, 8.455], [9.522, 2.355, 3.614], [3.117, 3.282, 10.451], [6.626, 9.197, 2.383], [10.718, 3.328, 0.445], [3.206, 8.243, 0.765], [0.509, 8.385, 9.309], [9.487, 2.046, 7.063], [0.638, 0.018, 10.903], [5.092, 0.481, 0.594], [2.187, 3.877, 5.117], [1.877, 1.282, 7.711], [8.591, 7.189, 5.9], [3.866, 0.061, 5.479], [2.067, 6.518, 7.222], [0.812, 9.243, 6.267], [9.57, 10.195, 4.359]]}}, "structure_relaxed_by_dft": {"cubic_cell_side_angstrom": 11.052, "positions_angstrom": {"Hf": [[9.404, 6.303, 2.32], [5.877, 2.047, 6.933], [1.365, 10.24, 3.225]], "O": [[0.576, 4.941, 4.463], [10.624, 9.203, 7.803], [8.537, 0.732, 3.676], [1.932, 8.488, 7.903], [6.73, 2.125, 0.828], [3.818, 3.332, 4.535], [0.212, 10.607, 5.001], [8.629, 3.389, 0.022], [3.184, 5.082, 6.247], [3.664, 7.448, 6.115], [5.91, 4.454, 10.84], [6.387, 11.018, 7.5], [1.02, 4.812, 7.179], [2.266, 10.574, 6.565], [3.693, 4.669, 9.526], [7.75, 2.281, 6.255], [8.579, 6.396, 4.135], [4.704, 9.538, 4.67], [1.761, 0.24, 9.369], [1.712, 2.335, 5.988], [4.586, 7.194, 10.876], [10.716, 4.807, 1.664], [9.729, 3.534, 7.98], [2.778, 6.233, 3.748], [0.952, 7.146, 6.107], [7.729, 8.661, 6.592], [10.502, 2.269, 2.283], [5.487, 3.98, 6.628], [7.853, 9.005, 3.704], [1.215, 2.356, 0.078], [9.48, 7.727, 0.969], [4.225, 1.731, 10.387], [2.673, 8.846, 2.494], [8.73, 0.828, 8.581], [9.988, 7.03, 9.526], [10.004, 8.498, 5.348], [0.064, 1.044, 7.461], [8.208, 3.783, 2.916], [2.024, 8.849, 4.703], [4.249, 1.509, 1.995], [10.186, 2.562, 5.259], [6.73, 2.498, 8.906], [3.209, 3.941, 0.989], [8.987, 10.986, 6.195], [7.062, 8.527, 0.783], [5.246, 6.542, 4.498], [1.953, 8.583, 10.547], [10.409, 9.962, 2.797], [1.208, 6.437, 8.957], [10.723, 9.717, 10.412], [4.231, 9.97, 0.42], [2.086, 2.781, 8.682], [3.92, 1.214, 7.145], [6.711, 0.183, 10.455], [7.018, 6.188, 6.473], [2.738, 0.493, 3.982], [1.413, 10.981, 1.32], [7.856, 5.755, 1.086], [0.143, 7.024, 2.929], [2.297, 6.536, 1.216], [7.061, 6.523, 9.62], [8.153, 9.127, 9.358], [6.14, 10.804, 2.162], [1.974, 3.671, 3.071], [5.518, 4.164, 2.482], [4.684, 6.449, 8.033], [10.98, 4.396, 10.116], [9.651, 6.155, 7.067], [4.886, 7.959, 2.434], [9.954, 1.37, 10.811], [5.388, 1.168, 5.118]], "Ta": [[5.181, 5.797, 6.243], [5.233, 5.885, 9.783], [1.323, 5.634, 2.661], [3.887, 3.198, 2.652], [7.809, 1.718, 10.141], [6.98, 4.041, 1.285], [3.75, 7.829, 4.175], [7.973, 10.175, 7.695], [8.292, 7.669, 10.526], [10.683, 5.186, 8.375], [9.27, 2.421, 3.635], [2.992, 3.121, 10.335], [6.447, 9.032, 2.431], [10.548, 3.222, 0.468], [3.208, 8.173, 0.776], [0.449, 8.332, 9.284], [9.469, 1.933, 6.968], [0.56, 0.287, 10.792], [5.19, 0.501, 0.579], [2.034, 3.936, 5.149], [1.943, 1.224, 7.612], [8.579, 7.08, 5.869], [3.917, 0.082, 5.353], [2.245, 6.532, 7.244], [0.806, 9.133, 6.233], [9.386, 10.109, 4.331]]}}, "run_times": ["melt and quench on the learned potential PET-MAD-S 1.6 (with VASP's single points, to correct its pressure), 6 runs (100 to 103 atoms): 4,901 to 7,162 s each on 4 vCPUs (AMD EPYC).", "r²SCAN+rVV10 relaxation in VASP, 6 runs (100 to 103 atoms): 378 to 2,402 s each on 16 vCPUs (AMD EPYC, Intel Xeon).", "r²SCAN response to a field in VASP, 4 runs (100 to 103 atoms): 1,985 to 4,799 s each on 16 vCPUs (AMD EPYC).", "r²SCAN response to a field in VASP (again, by damped steps, as the Born charges had missed their sum rule), 2 runs (100 to 103 atoms): 3,429 to 6,107 s each on 16 vCPUs (AMD EPYC).", "r²SCAN+rVV10 force constants in VASP, 4 runs (100 to 103 atoms): 464 to 1,541 s each on 16 vCPUs (AMD EPYC).", "r²SCAN+rVV10 elastic constants in VASP, with no result: 831 s on 16 vCPUs (Intel Xeon).", "HSE06 levels in VASP, 4 runs (100 to 103 atoms): 260 to 368 s each on 16 vCPUs (AMD EPYC).", "r²SCAN optical spectrum in VASP, 4 runs (100 to 103 atoms): 919 to 1,815 s each on 16 vCPUs (AMD EPYC, Intel Xeon).", "r²SCAN+rVV10 elastic constants in VASP, 5 runs (100 to 103 atoms): 846 to 2,120 s each on 16 vCPUs (AMD EPYC, Intel Xeon)."]}